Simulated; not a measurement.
{"material": "Y₀.₅Bi₀.₅InO₃/Ba₀.₅Sr₀.₅TiO₃ on Ba₀.₅Sr₀.₅TiO₃(001)", "family": "junctions of perovskite oxides", "design": {"substrate": "Ba0.5Sr0.5TiO3", "face": "001", "first": "Y0.5Bi0.5InO3", "second": "Ba0.5Sr0.5TiO3"}, "junction": "Y₀.₅Bi₀.₅InO₃/Ba₀.₅Sr₀.₅TiO₃ on Ba₀.₅Sr₀.₅TiO₃(001)", "structure": "perovskite", "substrate": "Ba₀.₅Sr₀.₅TiO₃", "face": "(001)", "method": {"program": "dft", "version": "0.2.0 for most permittivities and relaxations of superlattices", "settings": "PAW at 520 eV. Each layer is relaxed in r²SCAN as a strained bulk crystal. Its band edges are those of a dielectric-dependent hybrid, which is PBE0 with its share of exact exchange set once to the inverse of the layer's electronic permittivity in r²SCAN. r²SCAN adds the shifts from a finer k-mesh and from spin–orbit coupling. The potentials at the atoms of an r²SCAN superlattice line up the two layers, whose middles are held while the interfaces relax, and the barriers are the mean of its two interfaces'."}, "check_against_measurements": {"summary": "The barrier for holes was compared with five measured junctions (Schafranek et al., 2011; Treske et al., 2015; Baniecki et al., 2017; Kim et al., 2019; Hoffmann et al., 2026), which are too few for a verdict. Two of the five are photoemission values that their authors think 0.3 and 0.4 eV too small, and two more junctions were left out since laboratories disagree. Its mean error was 0.58 eV in a value, more than the measured values' mean size of 0.34 eV, and 0.43 eV in a change between two junctions, which beats predicting no change (0.73 eV) only through one of the five. Two barriers calculated as 1.1 eV were measured as 0.16 and 0.30 eV, and one calculated as −0.54 eV as 0.15 eV. HSE06, which hadn't been chosen beforehand, did better on the same five, with 0.37 eV in a value and 0.16 eV in a change. The barrier for electrons did worse than predicting no change, with a mean error of 1.2 eV on six junctions, whose values were derived from valence offsets and gaps, or from tunnelling fits that their authors call underestimates (Kim et al., 2017 and 2019; Cho et al., 2021). Alloys and the gaps are unchecked.", "properties": {"barrier for holes": {"bar": "missed, with too few cases, an error in a change of 0.43 eV, against a bar of 0.35 and 0.73 for predicting no change, and an error in a value of 0.58 eV, against a bar of 0.17", "least_change_taken_as_resolved": "0.75 eV"}}, "failed": {"barrier for electrons": "an error in a change of 0.83 eV, against a bar of 0.13 and 0.27 for predicting no change"}}, "warnings": "An alloy is one small ordered cell, the interfaces are undoped, and the atoms don't vibrate. Whether a layer could be grown, or would relax its strain, separate or take another structure, is untested. Each bulk layer keeps a centre of inversion, so a ferroelectric is calculated unpolarised. The superlattice's free planes can polarise. In five junctions with a titanate, barring their moves in the plane changed the r²SCAN line-up by up to 0.05 eV. Relaxed in the DFT code's r²SCAN, eleven alloys' lattice constants lay from 0.1% below to 0.8% above the interpolated ones, so an alloy's strains can be out by that much. Two B cations in equal amounts are in rock-salt order, whose gap may be far from a random alloy's. The layers share an AO plane at one interface and a BO₂ plane at the other, and the barriers are the mean of the two. Those planes leave no charge even where the cations' valences differ, so any electron gas is left out.", "definitions": "The barrier for electrons is the second layer's conduction edge less the first's, and that for holes is the first's valence edge less the second's. Of the four methods, the last is the result, and the only one that the check against measurements speaks of. The substrate only sets the lattice in the plane. Strain is positive under tension, against a lattice that in an alloy is interpolated linearly between calculated ones.", "barriers_from_the_first_layer_into_the_second_eV": {"r²SCAN": {"electrons": -1.989, "holes": 0.617}, "HSE06": {"electrons": -1.829, "holes": 0.782}, "dielectric-dependent hybrid": {"electrons": -1.941, "holes": 0.577}, "that hybrid with spin–orbit coupling": {"electrons": -1.476, "holes": 0.568}}, "calculated_alignment": "staggered (type II)", "layers": [{"material": "Y₀.₅Bi₀.₅InO₃", "is_an_ordered_model_of_an_alloy": true, "strains_along_the_cell_vectors_in_the_plane_percent": [-2.58, -2.58], "principal_strains_in_the_plane_percent": [-2.58, -2.58], "strain_along_the_growth_percent": 3.59, "mean_bonds_A": {"In–O": 2.161}, "mean_B_O_B_angles_degrees": {"in the plane": 137.6, "across the plane": 138.6}, "electronic_permittivity_r2scan": 4.95, "share_of_exact_exchange": 0.202, "orbitals_of_the_edges_r2scan": {"valence": {"O 2s": 0.008, "O 2p": 0.808, "In 5p": 0.008, "Y 4d": 0.02, "Bi 6s": 0.146}, "conduction": {"O 2s": 0.144, "O 2p": 0.166, "In 5s": 0.188, "In 5p": 0.03, "Y 5s": 0.031, "Y 4d": 0.082, "Bi 6s": 0.022, "Bi 6p": 0.334}}, "gap_eV": {"r²SCAN": 3.585, "HSE06": 4.322, "dielectric-dependent hybrid": 4.666, "that hybrid with spin–orbit coupling": 4.194}, "structure_before_relaxing_A": {"symbols": ["O", "O", "O", "O", "O", "O", "O", "O", "O", "O", "O", "O", "In", "In", "In", "In", "Y", "Bi", "Y", "Bi"], "cell": [[5.586, 0.0, 0.0], [0.0, 5.586, 0.0], [0.0, 0.0, 8.237233]], "positions": [[1.25685, 1.53615, -0.205933], [4.04985, 1.25685, 0.205933], [1.53615, 4.32915, -0.205933], [4.32915, 4.04985, 0.205933], [0.279297, 0.0, 2.059308], [2.513703, 2.793, 2.059308], [1.25685, 1.53615, 4.32455], [4.04985, 1.25685, 3.912683], [1.53615, 4.32915, 4.32455], [4.32915, 4.04985, 3.912683], [-0.279297, 0.0, 6.177925], [3.072297, 2.793, 6.177925], [0.0, 0.0, 0.0], [2.793, 2.793, 0.0], [0.0, 0.0, 4.118617], [2.793, 2.793, 4.118617], [2.793, 0.0, 2.059308], [0.0, 2.793, 2.059308], [2.793, 0.0, 6.177925], [0.0, 2.793, 6.177925]]}, "structure_after_relaxing_A": {"symbols": ["O", "O", "O", "O", "O", "O", "O", "O", "O", "O", "O", "O", "In", "In", "In", "In", "Y", "Bi", "Y", "Bi"], "cell": [[5.586, 0.0, 0.0], [0.0, 5.586, 0.0], [0.0, 0.0, 8.399866]], "positions": [[1.09407, 1.68411, 7.760085], [3.807628, 1.039818, 0.565431], [1.778372, 4.546182, 7.834436], [4.49193, 3.90189, 0.639782], [0.7718, 0.222713, 2.099967], [2.088069, 3.13347, 2.099967], [1.09407, 1.68411, 4.839715], [3.807628, 1.039818, 3.634502], [1.778372, 4.546182, 4.765364], [4.49193, 3.90189, 3.560152], [4.8142, -0.222713, 6.2999], [3.497931, 2.45253, 6.2999], [0.0, -0.0, -0.0], [2.793, 2.793, -0.0], [0.0, -0.0, 4.199933], [2.793, 2.793, 4.199933], [2.9064, -0.295423, 2.099967], [-0.087685, 2.5494, 2.099967], [2.6796, 0.295423, 6.2999], [0.087685, 3.0366, 6.2999]]}}, {"material": "Ba₀.₅Sr₀.₅TiO₃", "is_an_ordered_model_of_an_alloy": true, "strains_along_the_cell_vectors_in_the_plane_percent": [0.0, 0.0], "principal_strains_in_the_plane_percent": [-0.0, -0.0], "strain_along_the_growth_percent": -0.02, "mean_bonds_A": {"Ti–O": 1.975}, "mean_B_O_B_angles_degrees": {"in the plane": 178.2, "across the plane": 180.0}, "electronic_permittivity_r2scan": 5.85, "share_of_exact_exchange": 0.171, "orbitals_of_the_edges_r2scan": {"valence": {"O 2p": 0.999}, "conduction": {"Ti 3d": 0.999}}, "gap_eV": {"r²SCAN": 2.213, "HSE06": 3.275, "dielectric-dependent hybrid": 3.302, "that hybrid with spin–orbit coupling": 3.286}, "structure_before_relaxing_A": {"symbols": ["O", "O", "O", "O", "O", "O", "O", "O", "O", "O", "O", "O", "Ti", "Ti", "Ti", "Ti", "Ba", "Sr", "Ba", "Sr"], "cell": [[5.586, 0.0, 0.0], [0.0, 5.586, 0.0], [0.0, 0.0, 7.9]], "positions": [[1.25685, 1.53615, -0.197495], [4.04985, 1.25685, 0.197495], [1.53615, 4.32915, -0.197495], [4.32915, 4.04985, 0.197495], [0.279307, 0.0, 1.975], [2.513693, 2.793, 1.975], [1.25685, 1.53615, 4.147495], [4.04985, 1.25685, 3.752505], [1.53615, 4.32915, 4.147495], [4.32915, 4.04985, 3.752505], [-0.279307, 0.0, 5.925], [3.072307, 2.793, 5.925], [0.0, 0.0, 0.0], [2.793, 2.793, 0.0], [0.0, 0.0, 3.95], [2.793, 2.793, 3.95], [2.793, 0.0, 1.975], [0.0, 2.793, 1.975], [2.793, 0.0, 5.925], [0.0, 2.793, 5.925]]}, "structure_after_relaxing_A": {"symbols": ["O", "O", "O", "O", "O", "O", "O", "O", "O", "O", "O", "O", "Ti", "Ti", "Ti", "Ti", "Ba", "Sr", "Ba", "Sr"], "cell": [[5.586, 0.0, 0.0], [0.0, 5.586, 0.0], [0.0, 0.0, 7.898296]], "positions": [[1.375028, 1.418006, 7.898141], [4.211375, 1.418339, 0.000289], [1.374625, 4.167661, 7.898007], [4.210972, 4.167994, 0.000155], [0.000126, -0.000227, 1.974574], [2.79262, 2.793185, 1.974574], [1.375028, 1.418006, 3.949303], [4.211375, 1.418339, 3.948859], [1.374625, 4.167661, 3.949437], [4.210972, 4.167994, 3.948993], [5.585874, 0.000227, 5.923722], [2.79338, 2.792815, 5.923722], [-0.0, -0.0, 0.0], [2.793, 2.793, 0.0], [-0.0, -0.0, 3.949148], [2.793, 2.793, 3.949148], [2.792958, -7.7e-05, 1.974574], [1.8e-05, 2.792976, 1.974574], [2.793042, 7.7e-05, 5.923722], [-1.8e-05, 2.793024, 5.923722]]}}], "superlattice": {"thicknesses_A": {"Ba₀.₅Sr₀.₅TiO₃": 21.7, "Y₀.₅Bi₀.₅InO₃": 27.3}, "atoms_held": [1, 3, 6, 8, 11, 14, 17, 20, 23, 26, 29, 31, 34, 36, 39, 42, 45, 48, 51, 53, 56, 59, 63, 66, 70, 73, 76, 79, 82, 85, 89, 92, 95, 98, 102, 105, 108, 111, 115, 118], "structure_before_relaxing_A": {"symbols": ["O", "O", "O", "O", "O", "O", "O", "O", "O", "O", "O", "O", "O", "O", "O", "O", "O", "O", "O", "O", "O", "O", "O", "O", "O", "O", "O", "O", "O", "O", "O", "O", "O", "Ti", "Ti", "Ti", "Ti", "Ti", "Ti", "Ti", "Ti", "Ti", "Ti", "Ti", "Ba", "Ba", "Ba", "Sr", "Sr", "Sr", "Ba", "Ba", "Sr", "Sr", "Sr", "O", "O", "O", "O", "O", "O", "O", "O", "O", "O", "O", "O", "O", "O", "O", "O", "O", "O", "O", "O", "O", "O", "O", "O", "O", "O", "O", "O", "O", "O", "O", "O", "O", "O", "O", "O", "O", "O", "O", "In", "In", "In", "In", "In", "In", "In", "In", "In", "In", "In", "In", "In", "Y", "Y", "Y", "Bi", "Bi", "Bi", "Y", "Y", "Y", "Y", "Bi", "Bi", "Bi"], "cell": [[5.586, 0.0, 0.0], [0.0, 5.586, 0.0], [0.0, 0.0, 49.019879]], "positions": [[1.375028, 1.418006, 49.019724], [1.375028, 1.418006, 7.898141], [1.375028, 1.418006, 15.796437], [4.211375, 1.418339, 7.898585], [4.211375, 1.418339, 15.796881], [1.374625, 4.167661, 49.01959], [1.374625, 4.167661, 7.898007], [1.374625, 4.167661, 15.796303], [4.210972, 4.167994, 7.898451], [4.210972, 4.167994, 15.796747], [0.000126, 5.585773, 1.974574], [0.000126, 5.585773, 9.87287], [0.000126, 5.585773, 17.771166], [2.79262, 2.793185, 1.974574], [2.79262, 2.793185, 9.87287], [2.79262, 2.793185, 17.771166], [1.375028, 1.418006, 3.949303], [1.375028, 1.418006, 11.847599], [1.375028, 1.418006, 19.745895], [4.211375, 1.418339, 3.948859], [4.211375, 1.418339, 11.847155], [4.211375, 1.418339, 19.745451], [1.374625, 4.167661, 3.949437], [1.374625, 4.167661, 11.847733], [1.374625, 4.167661, 19.746029], [4.210972, 4.167994, 3.948993], [4.210972, 4.167994, 11.847289], [4.210972, 4.167994, 19.745585], [5.585874, 0.000227, 5.923722], [5.585874, 0.000227, 13.822018], [2.79338, 2.792815, 5.923722], [2.79338, 2.792815, 13.822018], [2.79338, 2.792815, 21.720314], [0.0, 0.0, -0.0], [0.0, 0.0, 7.898296], [0.0, 0.0, 15.796592], [2.793, 2.793, 7.898296], [2.793, 2.793, 15.796592], [0.0, 0.0, 3.949148], [0.0, 0.0, 11.847444], [0.0, 0.0, 19.74574], [2.793, 2.793, 3.949148], [2.793, 2.793, 11.847444], [2.793, 2.793, 19.74574], [2.792958, 5.585923, 1.974574], [2.792958, 5.585923, 9.87287], [2.792958, 5.585923, 17.771166], [1.8e-05, 2.792976, 1.974574], [1.8e-05, 2.792976, 9.87287], [1.8e-05, 2.792976, 17.771166], [2.793042, 7.7e-05, 5.923722], [2.793042, 7.7e-05, 13.822018], [5.585982, 2.793024, 5.923722], [5.585982, 2.793024, 13.822018], [5.585982, 2.793024, 21.720314], [1.09407, 1.68411, 23.180499], [1.09407, 1.68411, 31.580365], [1.09407, 1.68411, 39.980231], [3.807628, 1.039818, 24.385711], [3.807628, 1.039818, 32.785577], [3.807628, 1.039818, 41.185443], [3.807628, 1.039818, 0.565431], [1.778372, 4.546182, 23.25485], [1.778372, 4.546182, 31.654716], [1.778372, 4.546182, 40.054582], [4.49193, 3.90189, 24.460062], [4.49193, 3.90189, 32.859928], [4.49193, 3.90189, 41.259794], [4.49193, 3.90189, 0.639782], [0.7718, 0.222713, 25.920247], [0.7718, 0.222713, 34.320113], [0.7718, 0.222713, 42.719979], [2.088069, 3.13347, 25.920247], [2.088069, 3.13347, 34.320113], [2.088069, 3.13347, 42.719979], [1.09407, 1.68411, 28.659995], [1.09407, 1.68411, 37.059861], [1.09407, 1.68411, 45.459727], [3.807628, 1.039818, 27.454782], [3.807628, 1.039818, 35.854648], [3.807628, 1.039818, 44.254514], [1.778372, 4.546182, 28.585644], [1.778372, 4.546182, 36.98551], [1.778372, 4.546182, 45.385376], [4.49193, 3.90189, 27.380432], [4.49193, 3.90189, 35.780298], [4.49193, 3.90189, 44.180164], [4.8142, 5.363287, 21.720314], [4.8142, 5.363287, 30.12018], [4.8142, 5.363287, 38.520046], [4.8142, 5.363287, 46.919912], [3.497931, 2.45253, 30.12018], [3.497931, 2.45253, 38.520046], [3.497931, 2.45253, 46.919912], [0.0, 0.0, 23.82028], [0.0, 0.0, 32.220146], [0.0, 0.0, 40.620012], [2.793, 2.793, 23.82028], [2.793, 2.793, 32.220146], [2.793, 2.793, 40.620012], [2.793, 2.793, -0.0], [0.0, 0.0, 28.020213], [0.0, 0.0, 36.420079], [0.0, 0.0, 44.819945], [2.793, 2.793, 28.020213], [2.793, 2.793, 36.420079], [2.793, 2.793, 44.819945], [2.9064, 5.290577, 25.920247], [2.9064, 5.290577, 34.320113], [2.9064, 5.290577, 42.719979], [5.498315, 2.5494, 25.920247], [5.498315, 2.5494, 34.320113], [5.498315, 2.5494, 42.719979], [2.6796, 0.295423, 21.720314], [2.6796, 0.295423, 30.12018], [2.6796, 0.295423, 38.520046], [2.6796, 0.295423, 46.919912], [0.087685, 3.0366, 30.12018], [0.087685, 3.0366, 38.520046], [0.087685, 3.0366, 46.919912]]}, "structure_after_relaxing_A": {"symbols": ["O", "O", "O", "O", "O", "O", "O", "O", "O", "O", "O", "O", "O", "O", "O", "O", "O", "O", "O", "O", "O", "O", "O", "O", "O", "O", "O", "O", "O", "O", "O", "O", "O", "Ti", "Ti", "Ti", "Ti", "Ti", "Ti", "Ti", "Ti", "Ti", "Ti", "Ti", "Ba", "Ba", "Ba", "Sr", "Sr", "Sr", "Ba", "Ba", "Sr", "Sr", "Sr", "O", "O", "O", "O", "O", "O", "O", "O", "O", "O", "O", "O", "O", "O", "O", "O", "O", "O", "O", "O", "O", "O", "O", "O", "O", "O", "O", "O", "O", "O", "O", "O", "O", "O", "O", "O", "O", "O", "O", "In", "In", "In", "In", "In", "In", "In", "In", "In", "In", "In", "In", "In", "Y", "Y", "Y", "Bi", "Bi", "Bi", "Y", "Y", "Y", "Y", "Bi", "Bi", "Bi"], "cell": [[5.586, 0.0, 0.0], [0.0, 5.586, 0.0], [0.0, 0.0, 49.019879]], "positions": [[1.117581, 1.565627, 48.548211], [1.375028, 1.418006, 7.898141], [1.365784, 1.380089, 15.766929], [4.211375, 1.418339, 7.898585], [4.211141, 1.399582, 15.848475], [1.673505, 4.577105, 48.490539], [1.374625, 4.167661, 7.898007], [1.349719, 4.124123, 15.752007], [4.210972, 4.167994, 7.898451], [4.174573, 4.139331, 15.840472], [0.096759, 5.660095, 1.920485], [0.000126, 5.585773, 9.87287], [0.1041, 5.554805, 17.774792], [2.611657, 2.794926, 2.02422], [2.79262, 2.793185, 9.87287], [2.624534, 2.804921, 17.800102], [1.347673, 1.401963, 4.012597], [1.375028, 1.418006, 11.847599], [1.335836, 1.425108, 20.003095], [4.173877, 1.436143, 3.91516], [4.211375, 1.418339, 11.847155], [4.156502, 1.30958, 19.560761], [1.307103, 4.170167, 3.993422], [1.374625, 4.167661, 11.847733], [1.646113, 4.34639, 20.099383], [4.168992, 4.182244, 3.896213], [4.210972, 4.167994, 11.847289], [4.377266, 4.033316, 19.558667], [5.550501, 0.002339, 5.923017], [5.585874, 0.000227, 13.822018], [2.798586, 2.799881, 5.927799], [2.79338, 2.792815, 13.822018], [3.243736, 2.575317, 21.62137], [-0.103872, 0.027713, -0.12243], [0.0, 0.0, 7.898296], [0.009845, 0.062507, 15.821762], [2.793, 2.793, 7.898296], [2.773751, 2.855659, 15.810157], [0.044438, -0.038685, 3.940509], [0.0, 0.0, 11.847444], [-0.074306, 0.125375, 19.816767], [2.822199, 2.753536, 3.944609], [2.793, 2.793, 11.847444], [2.896729, 2.940748, 19.80109], [2.776567, 5.552143, 1.989204], [2.792958, 5.585923, 9.87287], [2.774195, 5.611037, 17.765274], [0.017128, 2.730343, 2.1057], [1.8e-05, 2.792976, 9.87287], [0.003382, 2.813872, 17.694051], [2.796619, -0.00925, 5.931321], [2.793042, 7.7e-05, 13.822018], [5.593521, 2.77916, 5.955492], [5.585982, 2.793024, 13.822018], [5.674262, 3.015022, 21.671389], [1.271302, 1.565584, 23.135782], [1.09407, 1.68411, 31.580365], [1.108614, 1.683252, 39.970752], [3.926962, 1.063639, 24.338107], [3.807628, 1.039818, 32.785577], [3.831272, 1.059142, 41.1969], [3.963639, 1.031711, 0.004094], [1.848996, 4.535252, 23.20697], [1.778372, 4.546182, 31.654716], [1.77099, 4.536232, 40.034162], [4.569653, 3.881102, 24.345457], [4.49193, 3.90189, 32.859928], [4.486558, 3.926023, 41.272287], [4.697488, 3.880119, 0.123047], [0.839118, 0.233291, 25.930511], [0.7718, 0.222713, 34.320113], [0.822996, 0.244079, 42.707847], [2.129146, 3.154073, 25.89513], [2.088069, 3.13347, 34.320113], [2.108605, 3.15094, 42.721179], [1.128542, 1.68242, 28.658591], [1.09407, 1.68411, 37.059861], [1.187043, 1.647674, 45.541705], [3.862775, 1.077527, 27.387489], [3.807628, 1.039818, 35.854648], [3.90136, 1.08089, 44.238114], [1.785806, 4.534746, 28.607039], [1.778372, 4.546182, 36.98551], [1.860793, 4.580109, 45.381299], [4.492384, 3.940285, 27.310258], [4.49193, 3.90189, 35.780298], [4.535317, 3.926521, 44.19317], [5.001251, 5.517191, 21.660001], [4.821675, 5.364655, 30.103417], [4.8142, 5.363287, 38.520046], [4.958406, 5.384206, 46.93694], [3.511773, 2.453323, 30.108041], [3.497931, 2.45253, 38.520046], [3.48399, 2.529636, 46.849308], [0.120593, -0.000488, 23.835103], [0.0, 0.0, 32.220146], [0.016107, 0.00783, 40.621908], [2.802067, 2.786402, 23.811711], [2.793, 2.793, 32.220146], [2.796546, 2.800291, 40.623525], [2.841325, 2.867632, -0.108682], [0.028636, 0.005192, 28.006697], [0.0, 0.0, 36.420079], [0.090134, 0.016158, 44.797176], [2.816793, 2.80411, 27.998565], [2.793, 2.793, 36.420079], [2.79572, 2.800885, 44.792717], [2.972987, 5.305873, 25.857011], [2.9064, 5.290577, 34.320113], [2.955575, 5.303914, 42.745031], [5.515896, 2.553768, 25.881012], [5.498315, 2.5494, 34.320113], [5.495273, 2.564313, 42.722557], [2.699474, 0.324333, 21.684724], [2.686174, 0.297782, 30.12722], [2.6796, 0.295423, 38.520046], [2.717326, 0.334302, 46.943976], [0.108704, 3.038054, 30.112807], [0.087685, 3.0366, 38.520046], [0.06105, 3.066836, 47.0259]]}}, "run_times": ["r²SCAN relaxation of a strained layer in the DFT code, 4 runs (20 atoms): 30 to 115 s each on 16 vCPUs (Intel Xeon).", "r²SCAN bands and permittivity of a strained layer in the DFT code, 2 runs (20 atoms): 57 to 89 s each on 16 vCPUs (AMD EPYC).", "r²SCAN, HSE06, dielectric-dependent hybrid and spin–orbit levels of a strained layer in the DFT code, 2 runs (20 atoms): 131 to 173 s each on 16 vCPUs (AMD EPYC).", "r²SCAN relaxation of the superlattice (120 atoms): 343 s on 16 vCPUs (AMD EPYC)."]}